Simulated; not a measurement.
{"material": "amorphous Al₀.₅Ga₀.₅O₁.₀₉N₀.₂₇ on 4H-SiC", "family": "amorphous insulators on GaN and silicon carbide", "design": {"channel": "4H-SiC", "host": "Al", "guest": "Ga", "share": 0.5, "nitrogen": 0.2}, "what": "one periodic stack of amorphous Al₀.₅Ga₀.₅O₁.₀₉N₀.₂₇ and 4H-SiC(0001), with two interfaces", "formula": "Al25Ga25C120H24N16O63Si120", "method": "Quenched from the melt with the learned potential PET-MAD, and partly relaxed in r²SCAN with the channel's inner planes held. The barriers use this stack's line-up, HSE06 edges for the channel, and dielectric-dependent PBE0 edges for the vibrating glass. The channel is two mirrored halves, whose backs are capped with hydrogen and face each other across a gap.", "check_against_measurements": {"summary": "Barriers for holes were compared with 18 photoemission values from three groups, mostly of simple oxides on GaN. A change of insulator within one group's values was 0.63 eV off, against 1.03 eV for predicting no change, but among the metal oxides alone it was hardly better than predicting no change. Barriers for electrons failed the same check (1.6 eV off, no better than no change), and oxynitrides, the interface's own dipole and the other properties are unchecked.", "properties": {"barrier for holes": {"bar": "missed, with an error in a change of 0.63 eV, where 0.5 was allowed and predicting no change gives 1.03", "least_change_taken_as_resolved": "0.65 eV"}}, "failed": {"barrier for electrons": "an error in a change of 1.63 eV, against a bar of 0.50 and 1.60 for predicting no change"}}, "known_limit": "Against 12 measured cases on GaN and SiC, ten of this method's conduction edges were within about 0.8 eV, as often high as low. MgO's was about 3 eV too low, and that of an oxide of Al and Ti 1.5 eV too high. So a change in the barrier for electrons between insulators was no better than predicting none.", "caveats": ["By our own rule, a cell is partly crystallised if its cations' strongest Bragg peak is over half a perfect crystal's. Glassy ones have 0.15 to 0.4 of it, and some lie between.", "The hybrid's gaps of these glasses can miss those of real films by about 2 eV either way. Silica's is 9.9 eV against a measured 8.9 (Afanas'ev and Stesmans, 2000), and MgO's barriers on GaN are 2.3 eV for holes and 0.1 for electrons, against a measured 1.2 and 2.8 (Supardan and colleagues, 2019)."], "against_photoemission": "This very pair wasn't compared. In the check's Al₂O₃ on 4H-SiC, the insulator's conduction edge over the channel's valence edge is 0.82 eV below one group's measured value, and the barrier for holes is 0.71 eV above one group's measured value. In the check's Al₂Hf₂O₇ on 4H-SiC, the insulator's conduction edge over the channel's valence edge is 0.24 eV below one group's measured value, and the barrier for holes is 1.01 eV above one group's measured value. Nitrogen moves the valence edge, and this design may miss by another amount.", "quench_ps": 13.8, "partly_crystallised": false, "strongest_bragg_peak_of_the_cations": 0.393, "barriers_ev": {"electrons": -0.32, "holes": 2.043}, "r2scan_gap_at_one_k_point_ev": 2.009, "largest_force_left_ev_angstrom": 0.151, "structure_from_learned_potential": {"lattice_angstrom": [[9.228, 5.328, 0.0], [-9.228, 5.328, 0.0], [0.0, 0.0, 45.092]], "sites_fractional": [["Si", 0.9978, 0.4982, 0.6056], ["Si", 0.166, 0.8333, 0.6089], ["Si", 0.9971, 0.9993, 0.6075], ["Si", 0.1625, 0.331, 0.6075], ["Si", 0.3319, 0.6634, 0.6087], ["Si", 0.3347, 0.1712, 0.6088], ["Si", 0.503, 0.5022, 0.6073], ["Si", 0.6638, 0.8345, 0.6086], ["Si", 0.5042, 0.0023, 0.6074], ["Si", 0.669, 0.3336, 0.6071], ["Si", 0.832, 0.6651, 0.6066], ["Si", 0.8358, 0.1666, 0.6086], ["C", 0.1674, 0.6678, 0.594], ["C", 0.3339, 0.0021, 0.5953], ["C", 0.1665, 0.1662, 0.5942], ["C", 0.333, 0.4978, 0.5943], ["C", 0.4972, 0.8323, 0.5941], ["C", 0.5006, 0.3342, 0.5939], ["C", 0.667, 0.6687, 0.594], ["C", 0.8315, 0.9987, 0.5939], ["C", 0.6698, 0.1673, 0.5936], ["C", 0.8322, 0.4999, 0.5927], ["C", 0.9999, 0.8333, 0.5942], ["C", 0.9994, 0.3326, 0.593], ["Si", 0.1674, 0.6675, 0.5521], ["Si", 0.3332, 0.0003, 0.5525], ["Si", 0.1669, 0.1667, 0.5521], ["Si", 0.3331, 0.4996, 0.5522], ["Si", 0.4993, 0.8332, 0.5522], ["Si", 0.4996, 0.3331, 0.552], ["Si", 0.6667, 0.6672, 0.5519], ["Si", 0.8327, 0.9996, 0.5521], ["Si", 0.6675, 0.1667, 0.552], ["Si", 0.8329, 0.4998, 0.5514], ["Si", 0.0002, 0.8334, 0.5521], ["Si", 0.9997, 0.3328, 0.5516], ["C", 0.1667, 0.5, 0.5381], ["C", 0.3333, 0.8333, 0.5381], ["C", 0.1667, 1.0, 0.5381], ["C", 0.3333, 0.3333, 0.5381], ["C", 0.5, 0.6667, 0.5381], ["C", 0.5, 0.1667, 0.5381], ["C", 0.6667, 0.5, 0.5381], ["C", 0.8333, 0.8333, 0.5381], ["C", 0.6667, 1.0, 0.5381], ["C", 0.8333, 0.3333, 0.5381], ["C", 0.0, 0.6667, 0.5381], ["C", 0.0, 0.1667, 0.5381], ["Si", 0.1667, 0.5, 0.4961], ["Si", 0.3333, 0.8333, 0.4961], ["Si", 0.1667, 1.0, 0.4961], ["Si", 0.3333, 0.3333, 0.4961], ["Si", 0.5, 0.6667, 0.4961], ["Si", 0.5, 0.1667, 0.4961], ["Si", 0.6667, 0.5, 0.4961], ["Si", 0.8333, 0.8333, 0.4961], ["Si", 0.6667, 1.0, 0.4961], ["Si", 0.8333, 0.3333, 0.4961], ["Si", 0.0, 0.6667, 0.4961], ["Si", 0.0, 0.1667, 0.4961], ["C", 0.1667, 0.6667, 0.4821], ["C", 0.3333, 0.0, 0.4821], ["C", 0.1667, 0.1667, 0.4821], ["C", 0.3333, 0.5, 0.4821], ["C", 0.5, 0.8333, 0.4821], ["C", 0.5, 0.3333, 0.4821], ["C", 0.6667, 0.6667, 0.4821], ["C", 0.8333, 0.0, 0.4821], ["C", 0.6667, 0.1667, 0.4821], ["C", 0.8333, 0.5, 0.4821], ["C", 0.0, 0.8333, 0.4821], ["C", 0.0, 0.3333, 0.4821], ["Si", 0.1667, 0.6667, 0.4402], ["Si", 0.3333, 0.0, 0.4402], ["Si", 0.1667, 0.1667, 0.4402], ["Si", 0.3333, 0.5, 0.4402], ["Si", 0.5, 0.8333, 0.4402], ["Si", 0.5, 0.3333, 0.4402], ["Si", 0.6667, 0.6667, 0.4402], ["Si", 0.8333, 0.0, 0.4402], ["Si", 0.6667, 0.1667, 0.4402], ["Si", 0.8333, 0.5, 0.4402], ["Si", 0.0, 0.8333, 0.4402], ["Si", 0.0, 0.3333, 0.4402], ["C", 1.0, 0.5, 0.4264], ["C", 0.1667, 0.8333, 0.4264], ["C", 0.0, 0.0, 0.4264], ["C", 0.1667, 0.3333, 0.4264], ["C", 0.3333, 0.6667, 0.4264], ["C", 0.3333, 0.1667, 0.4264], ["C", 0.5, 0.5, 0.4264], ["C", 0.6667, 0.8333, 0.4264], ["C", 0.5, 1.0, 0.4264], ["C", 0.6667, 0.3333, 0.4264], ["C", 0.8333, 0.6667, 0.4264], ["C", 0.8333, 0.1667, 0.4264], ["Si", 1.0, 0.5, 0.3844], ["Si", 0.1667, 0.8333, 0.3844], ["Si", 0.0, 0.0, 0.3844], ["Si", 0.1667, 0.3333, 0.3844], ["Si", 0.3333, 0.6667, 0.3844], ["Si", 0.3333, 0.1667, 0.3844], ["Si", 0.5, 0.5, 0.3844], ["Si", 0.6667, 0.8333, 0.3844], ["Si", 0.5, 1.0, 0.3844], ["Si", 0.6667, 0.3333, 0.3844], ["Si", 0.8333, 0.6667, 0.3844], ["Si", 0.8333, 0.1667, 0.3844], ["C", 0.1667, 0.6667, 0.3704], ["C", 0.3333, 0.0, 0.3704], ["C", 0.1667, 0.1667, 0.3704], ["C", 0.3333, 0.5, 0.3704], ["C", 0.5, 0.8333, 0.3704], ["C", 0.5, 0.3333, 0.3704], ["C", 0.6667, 0.6667, 0.3704], ["C", 0.8333, 0.0, 0.3704], ["C", 0.6667, 0.1667, 0.3704], ["C", 0.8333, 0.5, 0.3704], ["C", 0.0, 0.8333, 0.3704], ["C", 0.0, 0.3333, 0.3704], ["H", 0.1667, 0.6667, 0.3467], ["H", 0.3333, 0.0, 0.3467], ["H", 0.1667, 0.1667, 0.3467], ["H", 0.3333, 0.5, 0.3467], ["H", 0.5, 0.8333, 0.3467], ["H", 0.5, 0.3333, 0.3467], ["H", 0.6667, 0.6667, 0.3467], ["H", 0.8333, 0.0, 0.3467], ["H", 0.6667, 0.1667, 0.3467], ["H", 0.8333, 0.5, 0.3467], ["H", 0.0, 0.8333, 0.3467], ["H", 0.0, 0.3333, 0.3467], ["Si", 0.0044, 0.5061, 0.9977], ["Si", 0.1657, 0.8391, 0.9992], ["Si", 0.0015, 0.0053, 0.0015], ["Si", 0.1704, 0.3382, 0.0008], ["Si", 0.3338, 0.6721, 0.9985], ["Si", 0.3322, 0.1701, 0.0003], ["Si", 0.4995, 0.5039, 1.0], ["Si", 0.6648, 0.8313, 0.0007], ["Si", 0.5007, 0.0055, 0.9981], ["Si", 0.6648, 0.3327, 0.9979], ["Si", 0.8328, 0.6697, 0.9991], ["Si", 0.8311, 0.1685, 0.0007], ["C", 0.1675, 0.6726, 0.0133], ["C", 0.3333, 0.0037, 0.0134], ["C", 0.1679, 0.1704, 0.0149], ["C", 0.3349, 0.5054, 0.0141], ["C", 0.5006, 0.8379, 0.0132], ["C", 0.5004, 0.3364, 0.0128], ["C", 0.6659, 0.6663, 0.0144], ["C", 0.8321, 0.001, 0.0141], ["C", 0.666, 0.1701, 0.0138], ["C", 0.8329, 0.5008, 0.0119], ["C", 0.9991, 0.8358, 0.0137], ["C", 0.0008, 0.3363, 0.013], ["Si", 0.1669, 0.6678, 0.0552], ["Si", 0.3334, 0.0003, 0.0555], ["Si", 0.1671, 0.1673, 0.0563], ["Si", 0.3339, 0.5014, 0.0558], ["Si", 0.4998, 0.8343, 0.0553], ["Si", 0.5004, 0.3339, 0.0554], ["Si", 0.6663, 0.6662, 0.056], ["Si", 0.8328, 0.0, 0.056], ["Si", 0.6663, 0.1673, 0.0556], ["Si", 0.8332, 0.4998, 0.0547], ["Si", 0.9999, 0.8333, 0.0557], ["Si", 0.0001, 0.3343, 0.0554], ["C", 0.1667, 0.5, 0.0697], ["C", 0.3333, 0.8333, 0.0697], ["C", 0.1667, 1.0, 0.0697], ["C", 0.3333, 0.3333, 0.0697], ["C", 0.5, 0.6667, 0.0697], ["C", 0.5, 0.1667, 0.0697], ["C", 0.6667, 0.5, 0.0697], ["C", 0.8333, 0.8333, 0.0697], ["C", 0.6667, 1.0, 0.0697], ["C", 0.8333, 0.3333, 0.0697], ["C", 0.0, 0.6667, 0.0697], ["C", 0.0, 0.1667, 0.0697], ["Si", 0.1667, 0.5, 0.1117], ["Si", 0.3333, 0.8333, 0.1117], ["Si", 0.1667, 1.0, 0.1117], ["Si", 0.3333, 0.3333, 0.1117], ["Si", 0.5, 0.6667, 0.1117], ["Si", 0.5, 0.1667, 0.1117], ["Si", 0.6667, 0.5, 0.1117], ["Si", 0.8333, 0.8333, 0.1117], ["Si", 0.6667, 1.0, 0.1117], ["Si", 0.8333, 0.3333, 0.1117], ["Si", 0.0, 0.6667, 0.1117], ["Si", 0.0, 0.1667, 0.1117], ["C", 0.1667, 0.6667, 0.1257], ["C", 0.3333, 0.0, 0.1257], ["C", 0.1667, 0.1667, 0.1257], ["C", 0.3333, 0.5, 0.1257], ["C", 0.5, 0.8333, 0.1257], ["C", 0.5, 0.3333, 0.1257], ["C", 0.6667, 0.6667, 0.1257], ["C", 0.8333, 0.0, 0.1257], ["C", 0.6667, 0.1667, 0.1257], ["C", 0.8333, 0.5, 0.1257], ["C", 0.0, 0.8333, 0.1257], ["C", 0.0, 0.3333, 0.1257], ["Si", 0.1667, 0.6667, 0.1675], ["Si", 0.3333, 0.0, 0.1675], ["Si", 0.1667, 0.1667, 0.1675], ["Si", 0.3333, 0.5, 0.1675], ["Si", 0.5, 0.8333, 0.1675], ["Si", 0.5, 0.3333, 0.1675], ["Si", 0.6667, 0.6667, 0.1675], ["Si", 0.8333, 0.0, 0.1675], ["Si", 0.6667, 0.1667, 0.1675], ["Si", 0.8333, 0.5, 0.1675], ["Si", 0.0, 0.8333, 0.1675], ["Si", 0.0, 0.3333, 0.1675], ["C", 1.0, 0.5, 0.1814], ["C", 0.1667, 0.8333, 0.1814], ["C", 0.0, 0.0, 0.1814], ["C", 0.1667, 0.3333, 0.1814], ["C", 0.3333, 0.6667, 0.1814], ["C", 0.3333, 0.1667, 0.1814], ["C", 0.5, 0.5, 0.1814], ["C", 0.6667, 0.8333, 0.1814], ["C", 0.5, 1.0, 0.1814], ["C", 0.6667, 0.3333, 0.1814], ["C", 0.8333, 0.6667, 0.1814], ["C", 0.8333, 0.1667, 0.1814], ["Si", 1.0, 0.5, 0.2233], ["Si", 0.1667, 0.8333, 0.2233], ["Si", 0.0, 0.0, 0.2233], ["Si", 0.1667, 0.3333, 0.2233], ["Si", 0.3333, 0.6667, 0.2233], ["Si", 0.3333, 0.1667, 0.2233], ["Si", 0.5, 0.5, 0.2233], ["Si", 0.6667, 0.8333, 0.2233], ["Si", 0.5, 1.0, 0.2233], ["Si", 0.6667, 0.3333, 0.2233], ["Si", 0.8333, 0.6667, 0.2233], ["Si", 0.8333, 0.1667, 0.2233], ["C", 0.1667, 0.6667, 0.2373], ["C", 0.3333, 0.0, 0.2373], ["C", 0.1667, 0.1667, 0.2373], ["C", 0.3333, 0.5, 0.2373], ["C", 0.5, 0.8333, 0.2373], ["C", 0.5, 0.3333, 0.2373], ["C", 0.6667, 0.6667, 0.2373], ["C", 0.8333, 0.0, 0.2373], ["C", 0.6667, 0.1667, 0.2373], ["C", 0.8333, 0.5, 0.2373], ["C", 0.0, 0.8333, 0.2373], ["C", 0.0, 0.3333, 0.2373], ["H", 0.1667, 0.6667, 0.2611], ["H", 0.3333, 0.0, 0.2611], ["H", 0.1667, 0.1667, 0.2611], ["H", 0.3333, 0.5, 0.2611], ["H", 0.5, 0.8333, 0.2611], ["H", 0.5, 0.3333, 0.2611], ["H", 0.6667, 0.6667, 0.2611], ["H", 0.8333, 0.0, 0.2611], ["H", 0.6667, 0.1667, 0.2611], ["H", 0.8333, 0.5, 0.2611], ["H", 0.0, 0.8333, 0.2611], ["H", 0.0, 0.3333, 0.2611], ["Ga", 0.5134, 0.179, 0.6625], ["O", 0.1048, 0.1132, 0.6916], ["Ga", 0.4857, 0.8456, 0.9374], ["O", 0.3189, 0.3897, 0.8006], ["Ga", 0.7712, 0.8664, 0.7177], ["N", 0.4988, 0.7171, 0.8019], ["O", 0.548, 0.3495, 0.7536], ["O", 0.8146, 0.1549, 0.9643], ["O", 0.4462, 0.1655, 0.9131], ["O", 0.5611, 0.1393, 0.8422], ["O", 0.0469, 0.3082, 0.8718], ["O", 0.002, 0.0085, 0.6441], ["Al", 0.6794, 0.1571, 0.9383], ["O", 0.3146, 0.3414, 0.9182], ["O", 0.1583, 0.5157, 0.7991], ["Al", 0.7568, 0.912, 0.8891], ["Ga", 0.1966, 0.6126, 0.7606], ["Al", 0.2967, 0.1086, 0.8867], ["O", 0.56, 0.3945, 0.6915], ["Al", 0.6819, 0.6733, 0.9392], ["N", 0.1526, 0.829, 0.6482], ["O", 0.3442, 0.7978, 0.7533], ["O", 0.0031, 0.6652, 0.9153], ["O", 0.3679, 0.0497, 0.7566], ["O", 0.6907, 0.8631, 0.7541], ["Al", 0.3266, 0.5068, 0.9403], ["O", 0.6661, 0.3323, 0.6431], ["Al", 0.1593, 0.1772, 0.9414], ["O", 0.2757, 0.9788, 0.8624], ["O", 0.646, 0.3107, 0.9609], ["O", 0.6451, 0.5658, 0.8124], ["N", 0.1178, 0.6098, 0.6908], ["Al", 0.3308, 0.9982, 0.9392], ["Al", 0.1189, 0.031, 0.7254], ["O", 0.1647, 0.8566, 0.9623], ["O", 0.0857, 0.8844, 0.7822], ["Al", 0.952, 0.1915, 0.8424], ["N", 0.4499, 0.8429, 0.6941], ["O", 0.0192, 0.5168, 0.9622], ["N", 0.0018, 0.5817, 0.7588], ["Al", 0.6171, 0.3089, 0.7193], ["O", 0.6509, 0.8333, 0.6444], ["O", 0.473, 0.6476, 0.9146], ["O", 0.5143, 0.5083, 0.6444], ["Al", 0.6698, 0.4715, 0.7825], ["O", 0.7412, 0.3631, 0.7927], ["O", 0.2177, 0.958, 0.7057], ["Ga", 0.9558, 0.7424, 0.76], ["O", 0.3197, 0.4365, 0.6906], ["O", 0.1698, 0.4847, 0.9151], ["N", 0.2059, 0.2062, 0.7469], ["Al", 0.417, 0.9658, 0.8482], ["O", 0.1944, 0.3406, 0.9647], ["Al", 0.2539, 0.2315, 0.8243], ["O", 0.6677, 0.8186, 0.9643], ["O", 0.0102, 0.0263, 0.9651], ["Ga", 0.6231, 0.016, 0.6836], ["O", 0.1461, 0.3209, 0.6441], ["Ga", 0.1688, 0.0079, 0.6661], ["Ga", 0.4691, 0.8627, 0.7859], ["Al", 0.3325, 0.5511, 0.8157], ["O", 0.0043, 0.1725, 0.9223], ["O", 0.7968, 0.517, 0.8646], ["Ga", 0.704, 0.6046, 0.8525], ["O", 0.6571, 0.5078, 0.9185], ["Ga", 0.9987, 0.8298, 0.9285], ["Ga", 0.5049, 0.3376, 0.9361], ["O", 0.324, 0.1721, 0.9629], ["Al", 0.6843, 0.2024, 0.8152], ["O", 0.7935, 0.8961, 0.8049], ["O", 0.8011, 0.3461, 0.7201], ["N", 0.3413, 0.1821, 0.6489], ["O", 0.8367, 0.6542, 0.6433], ["Al", 0.1427, 0.3018, 0.777], ["O", 0.5156, 0.0182, 0.644], ["Al", 0.6699, 0.7305, 0.7851], ["Ga", 0.2784, 0.7754, 0.6711], ["Ga", 0.7004, 0.5805, 0.6759], ["O", 0.5013, 0.508, 0.9621], ["O", 0.8717, 0.2713, 0.8216], ["O", 0.7538, 0.6418, 0.7635], ["Ga", 0.8028, 0.0359, 0.7782], ["O", 0.8492, 0.1634, 0.6444], ["Ga", 0.1637, 0.658, 0.9363], ["Al", 0.4013, 0.3637, 0.6689], ["O", 0.1703, 0.0245, 0.9183], ["Al", 0.2643, 0.9676, 0.7908], ["O", 0.8702, 0.6114, 0.6946], ["O", 0.3149, 0.8382, 0.9186], ["Al", 0.9905, 0.6431, 0.6632], ["N", 0.5396, 0.1293, 0.7016], ["O", 0.8121, 0.0274, 0.8568], ["O", 0.4835, 0.8469, 0.8586], ["Al", 0.4688, 0.6898, 0.8769], ["O", 0.0753, 0.1923, 0.8148], ["N", 0.4995, 0.0163, 0.96], ["Ga", 0.938, 0.4004, 0.7874], ["O", 0.9952, 0.5006, 0.6418], ["O", 0.0375, 0.3072, 0.697], ["Al", 0.9922, 0.3235, 0.9098], ["Al", 0.1979, 0.3346, 0.7186], ["O", 0.3465, 0.8908, 0.8112], ["O", 0.8274, 0.6825, 0.9632], ["Al", 0.3679, 0.2151, 0.7638], ["Ga", 0.3834, 0.9527, 0.7223], ["O", 0.3384, 0.5364, 0.8559], ["Ga", 0.9638, 0.5352, 0.718], ["N", 0.9367, 0.2283, 0.7639], ["N", 0.6545, 0.739, 0.8647], ["N", 0.672, 0.9872, 0.9168], ["Ga", 0.6496, 0.8605, 0.8344], ["O", 0.6459, 0.702, 0.6945], ["O", 0.8242, 0.3226, 0.9138], ["N", 0.3243, 0.6479, 0.6469], ["O", 0.2783, 0.2391, 0.8629], ["N", 0.8032, 0.0439, 0.6987], ["Ga", 0.241, 0.378, 0.8822], ["Ga", 0.1548, 0.4773, 0.6679], ["Ga", 0.823, 0.5004, 0.9046], ["Ga", 0.8751, 0.2165, 0.7234], ["O", 0.9454, 0.8754, 0.7307], ["O", 0.2057, 0.4515, 0.7476], ["N", 0.8335, 0.8417, 0.9175], ["Ga", 0.5013, 0.7161, 0.6714], ["Al", 0.9713, 0.14, 0.6692], ["O", 0.3256, 0.1513, 0.8016], ["Ga", 0.8362, 0.0023, 0.9415], ["O", 0.6388, 0.0469, 0.7906], ["N", 0.3358, 0.6688, 0.9606]]}, "structure_after_r2scan": {"lattice_angstrom": [[9.228, 5.328, 0.0], [-9.228, 5.328, 0.0], [0.0, 0.0, 45.092]], "sites_fractional": [["Si", 0.9975, 0.4967, 0.6061], ["Si", 0.1656, 0.831, 0.6093], ["Si", 0.9974, 0.9979, 0.6082], ["Si", 0.161, 0.3285, 0.6076], ["Si", 0.3315, 0.6607, 0.6086], ["Si", 0.334, 0.1688, 0.6087], ["Si", 0.5026, 0.5001, 0.6072], ["Si", 0.6638, 0.8338, 0.6088], ["Si", 0.5033, 0.0002, 0.6069], ["Si", 0.6692, 0.333, 0.607], ["Si", 0.8323, 0.6638, 0.6072], ["Si", 0.8345, 0.1646, 0.609], ["C", 0.1671, 0.6659, 0.5942], ["C", 0.3331, 1.0, 0.5953], ["C", 0.1658, 0.1643, 0.5944], ["C", 0.3324, 0.4954, 0.5944], ["C", 0.4971, 0.8305, 0.5941], ["C", 0.5003, 0.3327, 0.5939], ["C", 0.6671, 0.6677, 0.5945], ["C", 0.832, 0.9976, 0.5943], ["C", 0.6693, 0.1661, 0.5937], ["C", 0.8324, 0.4993, 0.5928], ["C", 0.9998, 0.8321, 0.5947], ["C", 0.9982, 0.331, 0.5933], ["Si", 0.1673, 0.6672, 0.5522], ["Si", 0.3329, 0.9998, 0.5525], ["Si", 0.1667, 0.1663, 0.5522], ["Si", 0.3329, 0.499, 0.5522], ["Si", 0.4993, 0.8327, 0.5521], ["Si", 0.4995, 0.3329, 0.552], ["Si", 0.6669, 0.6671, 0.5521], ["Si", 0.8329, 0.9994, 0.5523], ["Si", 0.6678, 0.1667, 0.5519], ["Si", 0.8329, 0.4996, 0.5515], ["Si", 0.0, 0.8331, 0.5523], ["Si", 0.9993, 0.3325, 0.5518], ["C", 0.1667, 0.5, 0.5381], ["C", 0.3333, 0.8333, 0.5381], ["C", 0.1667, 1.0, 0.5381], ["C", 0.3333, 0.3333, 0.5381], ["C", 0.5, 0.6667, 0.5381], ["C", 0.5, 0.1667, 0.5381], ["C", 0.6667, 0.5, 0.5381], ["C", 0.8333, 0.8333, 0.5381], ["C", 0.6667, 1.0, 0.5381], ["C", 0.8333, 0.3333, 0.5381], ["C", 0.0, 0.6667, 0.5381], ["C", 0.0, 0.1667, 0.5381], ["Si", 0.1667, 0.5, 0.4961], ["Si", 0.3333, 0.8333, 0.4961], ["Si", 0.1667, 1.0, 0.4961], ["Si", 0.3333, 0.3333, 0.4961], ["Si", 0.5, 0.6667, 0.4961], ["Si", 0.5, 0.1667, 0.4961], ["Si", 0.6667, 0.5, 0.4961], ["Si", 0.8333, 0.8333, 0.4961], ["Si", 0.6667, 1.0, 0.4961], ["Si", 0.8333, 0.3333, 0.4961], ["Si", 0.0, 0.6667, 0.4961], ["Si", 0.0, 0.1667, 0.4961], ["C", 0.1667, 0.6667, 0.4821], ["C", 0.3333, 0.0, 0.4821], ["C", 0.1667, 0.1667, 0.4821], ["C", 0.3333, 0.5, 0.4821], ["C", 0.5, 0.8333, 0.4821], ["C", 0.5, 0.3333, 0.4821], ["C", 0.6667, 0.6667, 0.4821], ["C", 0.8333, 0.0, 0.4821], ["C", 0.6667, 0.1667, 0.4821], ["C", 0.8333, 0.5, 0.4821], ["C", 0.0, 0.8333, 0.4821], ["C", 0.0, 0.3333, 0.4821], ["Si", 0.1667, 0.6667, 0.4402], ["Si", 0.3333, 0.0, 0.4402], ["Si", 0.1667, 0.1667, 0.4402], ["Si", 0.3333, 0.5, 0.4402], ["Si", 0.5, 0.8333, 0.4402], ["Si", 0.5, 0.3333, 0.4402], ["Si", 0.6667, 0.6667, 0.4402], ["Si", 0.8333, 0.0, 0.4402], ["Si", 0.6667, 0.1667, 0.4402], ["Si", 0.8333, 0.5, 0.4402], ["Si", 0.0, 0.8333, 0.4402], ["Si", 0.0, 0.3333, 0.4402], ["C", 1.0, 0.5, 0.4264], ["C", 0.1667, 0.8333, 0.4264], ["C", 0.0, 0.0, 0.4264], ["C", 0.1667, 0.3333, 0.4264], ["C", 0.3333, 0.6667, 0.4264], ["C", 0.3333, 0.1667, 0.4264], ["C", 0.5, 0.5, 0.4264], ["C", 0.6667, 0.8333, 0.4264], ["C", 0.5, 1.0, 0.4264], ["C", 0.6667, 0.3333, 0.4264], ["C", 0.8333, 0.6667, 0.4264], ["C", 0.8333, 0.1667, 0.4264], ["Si", 1.0, 0.5, 0.3844], ["Si", 0.1667, 0.8333, 0.3844], ["Si", 0.0, 0.0, 0.3844], ["Si", 0.1667, 0.3333, 0.3844], ["Si", 0.3333, 0.6667, 0.3844], ["Si", 0.3333, 0.1667, 0.3844], ["Si", 0.5, 0.5, 0.3844], ["Si", 0.6667, 0.8333, 0.3844], ["Si", 0.5, 1.0, 0.3844], ["Si", 0.6667, 0.3333, 0.3844], ["Si", 0.8333, 0.6667, 0.3844], ["Si", 0.8333, 0.1667, 0.3844], ["C", 0.1667, 0.6667, 0.3704], ["C", 0.3333, 0.0, 0.3704], ["C", 0.1667, 0.1667, 0.3704], ["C", 0.3333, 0.5, 0.3704], ["C", 0.5, 0.8333, 0.3704], ["C", 0.5, 0.3333, 0.3704], ["C", 0.6667, 0.6667, 0.3704], ["C", 0.8333, 0.0, 0.3704], ["C", 0.6667, 0.1667, 0.3704], ["C", 0.8333, 0.5, 0.3704], ["C", 0.0, 0.8333, 0.3704], ["C", 0.0, 0.3333, 0.3704], ["H", 0.1667, 0.6667, 0.3467], ["H", 0.3333, 0.0, 0.3467], ["H", 0.1667, 0.1667, 0.3467], ["H", 0.3333, 0.5, 0.3467], ["H", 0.5, 0.8333, 0.3467], ["H", 0.5, 0.3333, 0.3467], ["H", 0.6667, 0.6667, 0.3467], ["H", 0.8333, 0.0, 0.3467], ["H", 0.6667, 0.1667, 0.3467], ["H", 0.8333, 0.5, 0.3467], ["H", 0.0, 0.8333, 0.3467], ["H", 0.0, 0.3333, 0.3467], ["Si", 0.0037, 0.5039, 0.9981], ["Si", 0.1649, 0.8368, 0.9997], ["Si", 0.0012, 0.0032, 0.0017], ["Si", 0.17, 0.3357, 0.0007], ["Si", 0.3333, 0.669, 0.9986], ["Si", 0.332, 0.1681, 0.0004], ["Si", 0.4995, 0.5017, 0.0001], ["Si", 0.665, 0.8296, 0.0009], ["Si", 0.5006, 0.0029, 0.9983], ["Si", 0.6649, 0.3304, 0.9981], ["Si", 0.8329, 0.6679, 0.9996], ["Si", 0.8308, 0.1661, 0.0008], ["C", 0.1675, 0.6707, 0.0133], ["C", 0.3333, 0.0019, 0.0134], ["C", 0.1678, 0.1685, 0.0149], ["C", 0.3345, 0.503, 0.014], ["C", 0.5004, 0.8355, 0.0132], ["C", 0.5003, 0.3346, 0.0128], ["C", 0.6657, 0.6645, 0.0145], ["C", 0.8321, 0.9993, 0.0142], ["C", 0.666, 0.168, 0.0139], ["C", 0.8327, 0.4991, 0.012], ["C", 0.9989, 0.8343, 0.014], ["C", 0.0006, 0.3341, 0.0129], ["Si", 0.1669, 0.6675, 0.0552], ["Si", 0.3334, 0.0, 0.0555], ["Si", 0.1671, 0.167, 0.0563], ["Si", 0.3338, 0.5009, 0.0557], ["Si", 0.4997, 0.8338, 0.0553], ["Si", 0.5003, 0.3336, 0.0554], ["Si", 0.6661, 0.6658, 0.056], ["Si", 0.8328, 0.9997, 0.056], ["Si", 0.6663, 0.1669, 0.0556], ["Si", 0.833, 0.4993, 0.0548], ["Si", 0.9998, 0.833, 0.0558], ["Si", 0.0001, 0.3337, 0.0553], ["C", 0.1667, 0.5, 0.0697], ["C", 0.3333, 0.8333, 0.0697], ["C", 0.1667, 1.0, 0.0697], ["C", 0.3333, 0.3333, 0.0697], ["C", 0.5, 0.6667, 0.0697], ["C", 0.5, 0.1667, 0.0697], ["C", 0.6667, 0.5, 0.0697], ["C", 0.8333, 0.8333, 0.0697], ["C", 0.6667, 1.0, 0.0697], ["C", 0.8333, 0.3333, 0.0697], ["C", 0.0, 0.6667, 0.0697], ["C", 0.0, 0.1667, 0.0697], ["Si", 0.1667, 0.5, 0.1117], ["Si", 0.3333, 0.8333, 0.1117], ["Si", 0.1667, 1.0, 0.1117], ["Si", 0.3333, 0.3333, 0.1117], ["Si", 0.5, 0.6667, 0.1117], ["Si", 0.5, 0.1667, 0.1117], ["Si", 0.6667, 0.5, 0.1117], ["Si", 0.8333, 0.8333, 0.1117], ["Si", 0.6667, 1.0, 0.1117], ["Si", 0.8333, 0.3333, 0.1117], ["Si", 0.0, 0.6667, 0.1117], ["Si", 0.0, 0.1667, 0.1117], ["C", 0.1667, 0.6667, 0.1257], ["C", 0.3333, 0.0, 0.1257], ["C", 0.1667, 0.1667, 0.1257], ["C", 0.3333, 0.5, 0.1257], ["C", 0.5, 0.8333, 0.1257], ["C", 0.5, 0.3333, 0.1257], ["C", 0.6667, 0.6667, 0.1257], ["C", 0.8333, 0.0, 0.1257], ["C", 0.6667, 0.1667, 0.1257], ["C", 0.8333, 0.5, 0.1257], ["C", 0.0, 0.8333, 0.1257], ["C", 0.0, 0.3333, 0.1257], ["Si", 0.1667, 0.6667, 0.1675], ["Si", 0.3333, 0.0, 0.1675], ["Si", 0.1667, 0.1667, 0.1675], ["Si", 0.3333, 0.5, 0.1675], ["Si", 0.5, 0.8333, 0.1675], ["Si", 0.5, 0.3333, 0.1675], ["Si", 0.6667, 0.6667, 0.1675], ["Si", 0.8333, 0.0, 0.1675], ["Si", 0.6667, 0.1667, 0.1675], ["Si", 0.8333, 0.5, 0.1675], ["Si", 0.0, 0.8333, 0.1675], ["Si", 0.0, 0.3333, 0.1675], ["C", 1.0, 0.5, 0.1814], ["C", 0.1667, 0.8333, 0.1814], ["C", 0.0, 0.0, 0.1814], ["C", 0.1667, 0.3333, 0.1814], ["C", 0.3333, 0.6667, 0.1814], ["C", 0.3333, 0.1667, 0.1814], ["C", 0.5, 0.5, 0.1814], ["C", 0.6667, 0.8333, 0.1814], ["C", 0.5, 1.0, 0.1814], ["C", 0.6667, 0.3333, 0.1814], ["C", 0.8333, 0.6667, 0.1814], ["C", 0.8333, 0.1667, 0.1814], ["Si", 1.0, 0.5, 0.2233], ["Si", 0.1667, 0.8333, 0.2233], ["Si", 0.0, 0.0, 0.2233], ["Si", 0.1667, 0.3333, 0.2233], ["Si", 0.3333, 0.6667, 0.2233], ["Si", 0.3333, 0.1667, 0.2233], ["Si", 0.5, 0.5, 0.2233], ["Si", 0.6667, 0.8333, 0.2233], ["Si", 0.5, 1.0, 0.2233], ["Si", 0.6667, 0.3333, 0.2233], ["Si", 0.8333, 0.6667, 0.2233], ["Si", 0.8333, 0.1667, 0.2233], ["C", 0.1667, 0.6667, 0.2373], ["C", 0.3333, 0.0, 0.2373], ["C", 0.1667, 0.1667, 0.2373], ["C", 0.3333, 0.5, 0.2373], ["C", 0.5, 0.8333, 0.2373], ["C", 0.5, 0.3333, 0.2373], ["C", 0.6667, 0.6667, 0.2373], ["C", 0.8333, 0.0, 0.2373], ["C", 0.6667, 0.1667, 0.2373], ["C", 0.8333, 0.5, 0.2373], ["C", 0.0, 0.8333, 0.2373], ["C", 0.0, 0.3333, 0.2373], ["H", 0.1667, 0.6667, 0.2611], ["H", 0.3333, 0.0, 0.2611], ["H", 0.1667, 0.1667, 0.2611], ["H", 0.3333, 0.5, 0.2611], ["H", 0.5, 0.8333, 0.2611], ["H", 0.5, 0.3333, 0.2611], ["H", 0.6667, 0.6667, 0.2611], ["H", 0.8333, 0.0, 0.2611], ["H", 0.6667, 0.1667, 0.2611], ["H", 0.8333, 0.5, 0.2611], ["H", 0.0, 0.8333, 0.2611], ["H", 0.0, 0.3333, 0.2611], ["Ga", 0.5159, 0.1772, 0.6618], ["O", 0.1105, 0.1124, 0.6941], ["Ga", 0.4842, 0.8405, 0.9374], ["O", 0.3299, 0.3704, 0.8002], ["Ga", 0.7692, 0.8553, 0.7161], ["N", 0.5046, 0.702, 0.8013], ["O", 0.5533, 0.3488, 0.7536], ["O", 0.8123, 0.1483, 0.9644], ["O", 0.4456, 0.1587, 0.9132], ["O", 0.5569, 0.1248, 0.8414], ["O", 0.05, 0.299, 0.8717], ["O", 0.0043, 0.0069, 0.645], ["Al", 0.6785, 0.1497, 0.9383], ["O", 0.3133, 0.3364, 0.9179], ["O", 0.1663, 0.4881, 0.7969], ["Al", 0.757, 0.9047, 0.8895], ["Ga", 0.2013, 0.5962, 0.7585], ["Al", 0.2963, 0.0934, 0.8868], ["O", 0.5574, 0.3859, 0.6918], ["Al", 0.6809, 0.6674, 0.9398], ["N", 0.1541, 0.8255, 0.6489], ["O", 0.3394, 0.7906, 0.7544], ["O", 0.0017, 0.6591, 0.9158], ["O", 0.4025, 0.0604, 0.755], ["O", 0.6983, 0.852, 0.7539], ["Al", 0.3262, 0.5018, 0.9399], ["O", 0.6674, 0.3332, 0.6431], ["Al", 0.1594, 0.1718, 0.9415], ["O", 0.2731, 0.9618, 0.8627], ["O", 0.6451, 0.3056, 0.9612], ["O", 0.6526, 0.5571, 0.8124], ["N", 0.1228, 0.6032, 0.6912], ["Al", 0.3289, 0.992, 0.9397], ["Al", 0.1222, 0.0081, 0.7295], ["O", 0.1634, 0.8542, 0.9627], ["O", 0.1172, 0.8931, 0.7653], ["Al", 0.9557, 0.1821, 0.8422], ["N", 0.4555, 0.8389, 0.6938], ["O", 0.0186, 0.5142, 0.9627], ["N", 0.0061, 0.5656, 0.7583], ["Al", 0.6179, 0.3002, 0.7192], ["O", 0.6508, 0.8358, 0.6448], ["O", 0.4718, 0.6406, 0.9141], ["O", 0.5136, 0.5046, 0.6446], ["Al", 0.6765, 0.4618, 0.7828], ["O", 0.7401, 0.3459, 0.7922], ["O", 0.2281, 0.9561, 0.7056], ["Ga", 0.9579, 0.7244, 0.7539], ["O", 0.3132, 0.4244, 0.6901], ["O", 0.1672, 0.48, 0.9153], ["N", 0.2086, 0.1937, 0.7479], ["Al", 0.4126, 0.9509, 0.847], ["O", 0.1956, 0.3368, 0.9646], ["Al", 0.2537, 0.209, 0.8236], ["O", 0.6685, 0.8154, 0.9644], ["O", 0.0104, 0.022, 0.9652], ["Ga", 0.6303, 0.0096, 0.6795], ["O", 0.1412, 0.314, 0.6441], ["Ga", 0.1722, 0.0067, 0.6674], ["Ga", 0.4708, 0.8443, 0.7859], ["Al", 0.3423, 0.5328, 0.8148], ["O", 0.0041, 0.1664, 0.9224], ["O", 0.7963, 0.5075, 0.8654], ["Ga", 0.7068, 0.5969, 0.8528], ["O", 0.6576, 0.5014, 0.919], ["Ga", 0.9966, 0.8223, 0.9303], ["Ga", 0.5052, 0.3305, 0.9365], ["O", 0.3248, 0.1696, 0.9629], ["Al", 0.6858, 0.1881, 0.8155], ["O", 0.8017, 0.8839, 0.805], ["O", 0.8001, 0.3326, 0.7222], ["N", 0.3418, 0.1783, 0.6489], ["O", 0.8388, 0.6536, 0.6441], ["Al", 0.1498, 0.2975, 0.7765], ["O", 0.5137, 0.0141, 0.6435], ["Al", 0.6784, 0.72, 0.785], ["Ga", 0.2811, 0.7705, 0.671], ["Ga", 0.701, 0.5691, 0.6756], ["O", 0.5027, 0.5059, 0.9621], ["O", 0.8742, 0.2598, 0.8212], ["O", 0.7648, 0.6327, 0.7641], ["Ga", 0.8082, 0.0227, 0.7782], ["O", 0.8428, 0.1564, 0.6451], ["Ga", 0.1631, 0.6498, 0.9363], ["Al", 0.4024, 0.3586, 0.6688], ["O", 0.1706, 0.018, 0.9185], ["Al", 0.2805, 0.9531, 0.7843], ["O", 0.8683, 0.5932, 0.6951], ["O", 0.3127, 0.8328, 0.9189], ["Al", 0.9927, 0.6391, 0.6637], ["N", 0.5514, 0.1268, 0.6995], ["O", 0.8147, 0.0183, 0.8567], ["O", 0.4827, 0.8341, 0.8571], ["Al", 0.47, 0.6793, 0.8762], ["O", 0.0793, 0.182, 0.8148], ["N", 0.4984, 0.011, 0.96], ["Ga", 0.935, 0.3811, 0.7857], ["O", 0.9946, 0.4986, 0.6421], ["O", 0.0318, 0.2973, 0.6968], ["Al", 0.9937, 0.3174, 0.9095], ["Al", 0.1901, 0.3047, 0.7169], ["O", 0.3435, 0.8756, 0.8098], ["O", 0.8288, 0.6804, 0.9636], ["Al", 0.3745, 0.2124, 0.7644], ["Ga", 0.3989, 0.9553, 0.7203], ["O", 0.3439, 0.5222, 0.8552], ["Ga", 0.9657, 0.5141, 0.7171], ["N", 0.938, 0.2143, 0.7635], ["N", 0.6573, 0.7315, 0.8646], ["N", 0.6713, 0.9809, 0.9166], ["Ga", 0.655, 0.8529, 0.834], ["O", 0.6431, 0.6894, 0.6938], ["O", 0.8252, 0.3161, 0.9141], ["N", 0.3257, 0.6433, 0.647], ["O", 0.2783, 0.2223, 0.8624], ["N", 0.8028, 0.0323, 0.6982], ["Ga", 0.2432, 0.3635, 0.8812], ["Ga", 0.163, 0.4717, 0.6689], ["Ga", 0.8237, 0.4939, 0.9055], ["Ga", 0.8709, 0.2001, 0.7233], ["O", 0.94, 0.8562, 0.726], ["O", 0.2081, 0.4356, 0.7452], ["N", 0.8335, 0.8357, 0.9179], ["Ga", 0.5021, 0.7081, 0.6708], ["Al", 0.9716, 0.135, 0.6694], ["O", 0.3175, 0.1233, 0.8002], ["Ga", 0.8349, 0.9962, 0.9418], ["O", 0.643, 0.0266, 0.7928], ["N", 0.3354, 0.6638, 0.9605]]}, "definitions": "The barrier for holes is the channel's valence edge less the insulator's, and that for electrons is the insulator's conduction edge less the channel's. By our own rule, the glass's valence edge passes over one filled level for every 20 anions, which in oxides usually puts it 0.2 to 0.7 eV under the highest, and with nitrogen can put it further. Its conduction edge passes over up to as many empty levels that are spread over fewer than ten atoms.", "run_times": ["r²SCAN and HSE06 on the channel's crystal (8 atoms): 8 s on 16 vCPUs (Intel Xeon).", "melt, quench and vibrations of the glass with PET-MAD, 6 runs (128 atoms): 2,276 to 3,330 s each on 4 vCPUs (AMD EPYC).", "r²SCAN relaxation of the glass in the DFT code, 6 runs (128 atoms): 139 to 602 s each on 16 vCPUs (AMD EPYC, Intel Xeon).", "levels of the glass in the DFT code, once with HSE06 and twice with dielectric-dependent PBE0, 6 runs (128 atoms): 248 to 465 s each on 16 vCPUs (AMD EPYC, Intel Xeon).", "melt and quench of the insulator on the channel with PET-MAD, 10 runs (297 atoms): 1,464 to 3,398 s each on 16 vCPUs (AMD EPYC).", "r²SCAN relaxation of the stack in the DFT code, 10 runs (393 atoms): 139 to 322 s each on 16 vCPUs (AMD EPYC, Intel Xeon)."]}